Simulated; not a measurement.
{"formula": "C3H12NNaO8P2", "space_group": "P-1", "property": "Bader charges", "method": {"name": "r²SCAN+rVV10, with Bader's analysis of the density", "program": "our DFT code", "known_error": "In our tests on over 100 crystals, our DFT code's and VASP's mean charges of an element differed by 0.01 e in the median, and by about 0.3 e at most, in perchlorates, where our DFT code's match a calculation with all the electrons."}, "notes": ["Sites are numbered by element in the order of the structure's list, and are given only where an element's atoms differ by 0.05 e or more.", "A Bader charge is not an oxidation state: in a salt it's usually smaller, and in an alloy it also counts how the atoms share the space.", "Our own script averages the atoms' charges, and gives any maximum of the density on a bond between two like atoms of a non-metal or metalloid to those atoms.", "The remaining notes are on the crystal's structure and ground state.", "The gap in r²SCAN+rVV10 is typically 20 to 30% too narrow, by our tests."], "values": {"mean_charges_e": {"Na": 0.9, "C": -0.11, "P": 3.61, "O": -1.45, "N": -1.15, "H": 0.42}, "charges_of_unlike_sites_e": {"C1": 0.3, "C2": 0.0, "C3": -0.62, "O1": -1.55, "O2": -1.57, "O3": -1.49, "O4": -1.53, "O5": -1.27, "O6": -1.48, "O7": -1.54, "O8": -1.19, "H1": 0.05, "H2": 0.05, "H3": 0.5, "H4": 0.49, "H5": 0.52, "H6": 0.05, "H7": 0.65, "H8": 0.08, "H9": 0.63, "H10": 0.67, "H11": 0.66, "H12": 0.65}, "mean_basin_volumes_Å3": {"Na": 8.2, "C": 7.9, "P": 3.6, "O": 17.4, "N": 13.2, "H": 3.2}}, "structure": {"cell": {"a": 5.827, "b": 9.062, "c": 9.229, "alpha": 85.86, "beta": 77.03, "gamma": 87.71}, "sites": [["Na", "2i", 0.2012, 0.3996, 0.3808], ["C", "2i", 0.1155, 0.0143, 0.8091], ["C", "2i", 0.1696, 0.9446, 0.6597], ["C", "2i", 0.3363, 0.8088, 0.6459], ["P", "2i", 0.2363, 0.6614, 0.7929], ["P", "2i", 0.3518, 0.744, 0.457], ["O", "2i", 0.0177, 0.3701, 0.1955], ["O", "2i", 0.1587, 0.6387, 0.4594], ["O", "2i", 0.261, 0.7279, 0.942], ["O", "2i", 0.3567, 0.8772, 0.3472], ["O", "2i", 0.3603, 0.2997, 0.9727], ["O", "2i", 0.3962, 0.3389, 0.5783], ["O", "2i", 0.4133, 0.5331, 0.7595], ["O", "2i", 0.4305, 0.1597, 0.3411], ["N", "2i", 0.0133, 0.1656, 0.7876], ["H", "2i", -0.0154, 0.9519, 0.8908], ["H", "2i", 0.0045, 0.9144, 0.6333], ["H", "2i", 0.0432, 0.785, 0.113], ["H", "2i", 0.1352, 0.2316, 0.7167], ["H", "2i", 0.1321, 0.8414, 0.2604], ["H", "2i", 0.2483, 0.0284, 0.5735], ["H", "2i", 0.2291, 0.3285, 0.0559], ["H", "2i", 0.2725, 0.0255, 0.8525], ["H", "2i", 0.3809, 0.3856, 0.9002], ["H", "2i", 0.4251, 0.7161, 0.9705], ["H", "2i", 0.3958, 0.4235, 0.6462], ["H", "2i", 0.4124, 0.0509, 0.3424]], "relaxed_in": "r²SCAN+rVV10", "starting_structure": "a measured one from the Crystallography Open Database"}, "ground_state": {"method": "r²SCAN+rVV10", "program": "our DFT code", "energy_above_hull_meV_per_atom": 109, "magnetic_order": "none"}, "notes_on_the_results": {"notes": ["The basins leave out 3% of the cell, where the density is under 0.001 electrons per bohr³."]}, "run_times": {"this_property": ["Our DFT code, r²SCAN+rVV10 single point with Bader charges (54 atoms, 84 k-points): 27 s on 16 vCPUs (AMD EPYC)."]}}